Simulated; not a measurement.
{"formula": "Sr5La3Mn4W4O24", "space_group": "P1", "property": "magnetic ground state among collinear orders", "method": {"name": "r²SCAN+U (U = 1.7 eV on Mn and 3 eV on W)", "program": "dft", "known_error": "On oxides and halides with a U in our tests, it told rightly whether a magnet has a net moment or is an antiferromagnet in 158 of 184, missed measured ordered moments by 0.3 μB on average, and gave an order to 10 of 11 that really have none. Its competing phases and elements may have used any of our builds. Put on one zero, their energies agreed within 0.13 meV per atom in nine of ten, but about one magnetic run in fifty ended in another state."}, "notes": ["The moments are spins alone, and a site's is that within a sphere whose radius is about 0.4 of its atom's shortest bond. That holds only a third to three quarters of a 4d or 5d ion's spin.", "A label such as Mn1 counts that element's sites, in the structure's order.", "The values with spin–orbit coupling rest on a further run, with no atom moved and the spins started along c. All the others leave it out.", "The gap in r²SCAN+U may be too narrow, but a U on Mo or W can also open a gap in a crystal that is really a metal.", "The magnetic orders were compared without spin–orbit coupling, which is strong on W, and can change which is lowest."], "caution": "Some of these results are doubtful; see the notes after them.", "structure": {"cell": {"a": 8.072, "b": 8.109, "c": 9.86, "alpha": 114.73, "beta": 114.41, "gamma": 89.3}, "sites": [["Sr", "1a", 0, 0, 0], ["Sr", "1a", 0.0115, 0.5012, 0.9958], ["Sr", "1a", 0.2136, 0.7222, 0.499], ["Sr", "1a", 0.5019, 0.504, 0.9933], ["Sr", "1a", 0.7135, 0.2167, 0.4977], ["La", "1a", 0.2207, 0.2074, 0.5009], ["La", "1a", 0.5213, 0.9946, 0.0008], ["La", "1a", 0.7276, 0.7129, 0.5033], ["Mn", "1a", 0.1127, 0.1093, 0.7524], ["Mn", "1a", 0.3641, 0.8571, 0.2491], ["Mn", "1a", 0.6109, 0.6034, 0.7459], ["Mn", "1a", 0.8632, 0.3612, 0.2464], ["W", "1a", 0.1136, 0.6087, 0.7485], ["W", "1a", 0.3599, 0.3587, 0.2465], ["W", "1a", 0.6148, 0.1074, 0.7488], ["W", "1a", 0.862, 0.8576, 0.2485], ["O", "1a", 0.0492, 0.4588, 0.5125], ["O", "1a", 0.0485, 0.8295, 0.7058], ["O", "1a", 0.1096, 0.3735, 0.206], ["O", "1a", 0.1278, 0.8514, 0.2915], ["O", "1a", 0.1683, 0.3787, 0.7746], ["O", "1a", 0.1893, 0.7527, 0.9811], ["O", "1a", 0.2807, 0.1835, 0.0136], ["O", "1a", 0.3572, 0.0541, 0.7015], ["O", "1a", 0.3771, 0.5642, 0.2017], ["O", "1a", 0.3421, 0.1511, 0.2934], ["O", "1a", 0.378, 0.6782, 0.7943], ["O", "1a", 0.4524, 0.5255, 0.4793], ["O", "1a", 0.546, 0.9479, 0.5048], ["O", "1a", 0.5452, 0.3247, 0.6988], ["O", "1a", 0.5988, 0.8817, 0.2067], ["O", "1a", 0.6144, 0.3433, 0.2878], ["O", "1a", 0.6649, 0.8871, 0.7908], ["O", "1a", 0.6786, 0.2508, 0.9906], ["O", "1a", 0.7778, 0.7003, 0.017], ["O", "1a", 0.8483, 0.5535, 0.6988], ["O", "1a", 0.8797, 0.083, 0.2137], ["O", "1a", 0.8403, 0.6411, 0.296], ["O", "1a", 0.8642, 0.1666, 0.7914], ["O", "1a", 0.9531, 0.0184, 0.4849]], "relaxed_in": "r²SCAN+U (U = 1.7 eV on Mn and 3 eV on W)", "starting_structure": "a calculated one from the Materials Project"}, "values": {"magnetic_order": "ferrimagnetic", "kind_of_order_is_decided_in_this_method": false, "net_moment_μB_per_formula_unit": 17.0, "magnetisation_T": 0.38, "site_moments_μB": {"Mn1": 4.19, "Mn2": 4.16, "Mn3": 4.18, "Mn4": 4.15, "W1": -0.37, "W2": 0.04, "W3": -0.37, "W4": -0.37, "O1": 0.03, "O6": 0.04, "O8": 0.04, "O19": 0.05, "O23": 0.05, "O24": 0.04}, "with_spin_orbit": {"sizes_of_spin_moments_μB": {"Mn": 4.17, "W": {"from": 0.04, "to": 0.36}}, "net_spin_moment_μB_per_formula_unit": 17.09}, "without_it_on_the_same_k_points": {"sizes_of_spin_moments_μB": {"Mn": 4.17, "W": {"from": 0.04, "to": 0.37}}, "net_spin_moment_μB_per_formula_unit": 17.0}, "list_of_orders": [{"order": "the ground state's order (spins opposed in all of the Mn4–W3 pairs at 3.99 Å, all of the Mn2–W1 pairs at 3.99 Å, all of the Mn1–W3 pairs at 4.00 Å and all of the Mn4–W1 pairs at 4.01 Å)", "energy_meV_per_magnetic_atom": -24}, {"order": "spins opposed in all of the Mn4–W3 pairs at 3.99 Å, all of the Mn2–W1 pairs at 3.99 Å, all of the Mn1–W3 pairs at 4.00 Å and none of the Mn4–W1 pairs at 4.01 Å", "energy_meV_per_magnetic_atom": -24}, {"order": "spins opposed in all of the Mn4–W3 pairs at 3.99 Å, all of the Mn2–W1 pairs at 3.99 Å, none of the Mn1–W3 pairs at 4.00 Å and all of the Mn4–W1 pairs at 4.01 Å", "energy_meV_per_magnetic_atom": -23}, {"order": "parallel spins", "energy_meV_per_magnetic_atom": 0}]}, "ground_state": {"method": "r²SCAN+U", "program": "dft", "energy_above_hull_meV_per_atom": 17}, "notes_on_the_results": {"notes": ["By their coarse meshes of k-points, the list's energies can be several meV off.", "The lowest calculated mixture of competing phases rests on the fitted energy of W, with which that metal's compounds are usually off by 0.1 eV for each of its atoms, and seldom by over 0.3. Alloys and other metal-rich compounds of W are left out in r²SCAN+U, and one of them might lower the mixture.", "The magnetic order is undecided, since the lowest states are too close to rank with confidence. One of them has opposed spins and no net moment, and the values are for another. Spins are opposed in all of the Mn4–W3 pairs at 3.98 Å and in all of the Mn2–W3 pairs at 4.00 Å. The pairs that O bridges at over 140° are Mn–O–W at 3.98 to 4.09 Å (150 to 159°), all opposed.", "This is the lowest state found from 70 collinear starts. The list's distances and energies, per magnetic atom, are from rougher runs with fewer k-points, on the structure relaxed from parallel spins. With the two compared states relaxed and with the full k-points, this state lies 25 meV per magnetic atom below parallel spins. The gap depends on the order: in r²SCAN+U and on the same k-points, another state, with opposed spins and no net moment, has a gap that is 0.15 eV wider. The list leaves out further states, from −23 up. The atoms that count as magnetic here are all of the Mn and 3/4 of the W.", "The electrons with a U may settle in several states, and this is the lowest that a search found in this cell."]}}